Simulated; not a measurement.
{"material": "amorphous Y₀.₆Ti₀.₄O₁.₇ on GaN", "family": "amorphous insulators on GaN and silicon carbide", "design": {"channel": "GaN", "host": "Y", "guest": "Ti", "share": 0.4, "nitrogen": 0}, "what": "band alignment of amorphous Y₀.₆Ti₀.₄O₁.₇ on GaN(0001)", "method": "The line-up is the mean of 10 stacks in r²SCAN, and the insulator's edges are the median of 5 vibrating cells in dielectric-dependent PBE0. All were quenched with the learned potential PET-MAD. The channel's edges are HSE06's, with spin–orbit coupling. The code is our DFT code, but for the channel's lattice and spin–orbit shift and the permittivity, which are VASP's. The interfaces are abrupt, with no interlayer. A stack has a gap if r²SCAN gives it over 0.3 eV at its one k-point. The others are averaged in, and the barriers are unsound if they are the majority. VASP is version 6.6.1, in our patched build r9 for the channel, and its unpatched build for the permittivity. Stacks and cells of the glass are tested by their structures, with limits of our own, and those that fail are left out of the means. A stack fails if no chain of bonds leads through its insulator, if it holds a molecule of N₂, or if it partly crystallised. A cell of the glass fails for either of the last two reasons, and also counts as partly crystallised if neighbouring cations' bond-order vectors q₆ overlap by over 0.5 on average. One with a bond between two anions is also run in r²SCAN on 2×2×2 k-points, and fails unless it has a gap of at least 0.5 eV there. Any that fail several tests are counted under only one. The method's own check against measurements was made without these tests. In 3 of the 5 cells of the glass that count, the conduction edge passes over a different number of empty levels in the snapshot than at rest, so its shift with the vibrations is partly a change of level. The optical permittivity is from r²SCAN in VASP.", "check_against_measurements": {"summary": "Barriers for holes were compared with 18 photoemission values from three groups, mostly of simple oxides on GaN. A change of insulator within one group's values was 0.63 eV off, against 1.03 eV for predicting no change, but among the metal oxides alone it was hardly better than predicting no change. Barriers for electrons failed the same check (1.6 eV off, no better than no change), and oxynitrides, the interface's own dipole and the other properties are unchecked.", "properties": {"barrier for holes": {"bar": "missed, with an error in a change of 0.63 eV, where 0.5 was allowed and predicting no change gives 1.03", "least_change_taken_as_resolved": "0.65 eV"}}, "failed": {"barrier for electrons": "an error in a change of 1.63 eV, against a bar of 0.50 and 1.60 for predicting no change"}}, "known_limit": "Against 12 measured cases on GaN and SiC, ten of this method's conduction edges were within about 0.8 eV, as often high as low. MgO's was about 3 eV too low, and that of an oxide of Al and Ti 1.5 eV too high. So a change in the barrier for electrons between insulators was no better than predicting none.", "caveats": ["By our own rule, a cell is partly crystallised if its cations' strongest Bragg peak is over half a perfect crystal's. Glassy ones have 0.15 to 0.4 of it, and some lie between.", "The hybrid's gaps of these glasses can miss those of real films by about 2 eV either way. Silica's is 9.9 eV against a measured 8.9 (Afanas'ev and Stesmans, 2000), and MgO's barriers on GaN are 2.3 eV for holes and 0.1 for electrons, against a measured 1.2 and 2.8 (Supardan and colleagues, 2019)."], "percent_of_stacks_with_a_gap": 100.0, "channel_gap_ev": 3.154, "values": {"electron_barrier_ev": null, "hole_barrier_ev": 1.129, "insulator_gap_ev": null, "density_g_cm3": 4.39, "optical_permittivity": 4.054}, "standard_errors_of_sampling": {"electron_barrier_ev": null, "hole_barrier_ev": 0.129, "insulator_gap_ev": null, "density_g_cm3": 0.041, "optical_permittivity": 0.041}, "tests_of_the_structures": {"stacks": {"calculated": 10, "passed": 10}, "cells_of_the_glass": {"calculated": 6, "passed": 5, "partly_crystallised": 1}}, "definitions": "The barrier for holes is the channel's valence edge less the insulator's, and that for electrons is the insulator's conduction edge less the channel's. By our own rule, the glass's valence edge passes over one filled level for every 20 anions, which in oxides usually puts it 0.2 to 0.7 eV under the highest, and with nitrogen can put it further. Its conduction edge passes over up to as many empty levels that are spread over fewer than ten atoms.", "notes_on_the_results": {"why_null": "Values of electron_barrier_ev and insulator_gap_ev that aren't known to be sound are left out."}, "run_times": ["r²SCAN and HSE06 on the channel's crystal in our DFT code (4 atoms): 11 s on 16 vCPUs (Intel Xeon).", "melt, quench and vibrations of the glass with PET-MAD, 6 runs (100 atoms): 2,021 to 2,573 s each on 4 vCPUs (AMD EPYC).", "r²SCAN relaxation of the glass in our DFT code, 6 runs (100 atoms): 117 to 569 s each on 16 vCPUs (AMD EPYC, Intel Xeon).", "levels of the glass in our DFT code, once with HSE06 and twice with dielectric-dependent PBE0, 6 runs (100 atoms): 233 to 410 s each on 16 vCPUs (AMD EPYC, Intel Xeon).", "melt and quench of the insulator on the channel with PET-MAD, 10 runs (285 atoms): 504 to 1,901 s each on 16 vCPUs (AMD EPYC, Intel Xeon).", "r²SCAN relaxation of the stack in our DFT code, 10 runs (375 atoms): 374 to 1,716 s each on 16 vCPUs (Intel Xeon)."]}